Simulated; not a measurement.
{"formula": "Al2VBr8", "space_group": "C2/c", "property": "altermagnetism and spin splitting", "method": {"name": "r²SCAN+U+rVV10 (U = 1 eV on V)", "program": "dft", "known_error": "Its classing of a given order agreed with a second analysis for all 137 antiferromagnets in our tests, so it is as sure as the calculated order and structure."}, "notes": ["These values belong to the calculated collinear order, which may well not be the real one, and another order would have others.", "The remaining notes are on the crystal's structure and ground state.", "In our tests on five chlorides and bromides, the gap in r²SCAN with a U was up to 1.5 eV too narrow.", "r²SCAN+U+rVV10 can choose the wrong magnetic order, or give one to a crystal that really has none."], "structure": {"cell": {"a": 18.051, "b": 7.9, "c": 12.342, "beta": 131.64}, "sites": [["Al", "8f", 0.0877, 0.2532, 0.0326], ["V", "4e", 0, 1.007, 0.25], ["Br", "8f", 0.0734, 0.231, 0.6923], ["Br", "8f", 0.0884, 0.2543, 0.2228], ["Br", "8f", 0.1596, 0.0083, 0.0298], ["Br", "8f", 0.166, 0.4899, 0.0521]], "relaxed_in": "r²SCAN+U+rVV10 (U = 1 eV on V)", "starting_structure": "a guess, made by putting other elements into another crystal's structure, and relaxing or resizing it with learned potentials"}, "values": {"is_altermagnet": false, "largest_spin_moment_within_a_sphere_μB": 2.59}, "ground_state": {"method": "r²SCAN+U+rVV10", "program": "dft", "energy_above_hull_meV_per_atom": 0, "magnetic_order": "antiferromagnetic"}, "notes_on_the_results": {"notes": ["In the calculated order, spins are opposed in all of the V–V pairs at 6.17 Å and in all at 7.76 Å. The real crystal's pattern can be another.", "It isn't an altermagnet, since an inversion takes one spin's atoms to the other's, which makes the two spins' bands the same at every k-point. None of the orders that were searched is one."]}}